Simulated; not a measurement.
{"formula": "KGdPdO3", "space_group": "C2/m", "property": "altermagnetism and spin splitting", "method": {"name": "r²SCAN", "program": "dft", "known_error": "Its classing of a given order agreed with a second analysis for all 137 antiferromagnets in our tests, so it is as sure as the calculated order and structure."}, "notes": ["These values belong to the calculated collinear order, which may well not be the real one, and another order would have others.", "The remaining notes are on the crystal's structure and ground state.", "r²SCAN can choose the wrong magnetic order, or give one to a crystal that really has none."], "structure": {"cell": {"a": 13.033, "b": 3.908, "c": 7.337, "beta": 104.48}, "sites": [["K", "4i", 0.1436, 0, 0.0635], ["Gd", "4i", 0.15, 0, 0.5768], ["Pd", "4i", 0.4929, 0, 0.7245], ["O", "4i", 0.0064, 0, 0.3115], ["O", "4i", 0.3293, 0, 0.6319], ["O", "4i", 0.3471, 0, 0.2268]], "relaxed_in": "r²SCAN", "starting_structure": "a measured one from the Crystallography Open Database"}, "values": {"is_altermagnet": false, "largest_spin_moment_within_a_sphere_μB": 6.85}, "ground_state": {"method": "r²SCAN", "program": "dft", "energy_above_hull_meV_per_atom": 6, "magnetic_order": "antiferromagnetic"}, "notes_on_the_results": {"notes": ["In the calculated order, spins are opposed in all of the Gd–Gd pairs at 3.65 Å and in all at 3.79 Å. The real crystal's pattern can be another.", "It isn't an altermagnet, since an inversion takes one spin's atoms to the other's, which makes the two spins' bands the same at every k-point. None of the orders that were searched is one.", "The remaining notes are on the crystal's structure and ground state.", "At its size, the gap in r²SCAN is typically 20 to 40% too narrow, by our tests, and can be under half the real one."]}}